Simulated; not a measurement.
{"formula": "BaCu4SbAs2", "space_group": "P4/mmm", "property": "orbital make-up of the electronic states", "method": {"name": "r²SCAN, with Löwdin's projections of the states", "program": "our DFT code", "known_error": "In our tests on 61 crystals, our DFT code and VASP agreed within 0.05 eV on a centre and 1 point on a share nine times in ten, but another choice of orbitals often changes a share by 10 to 60% of itself, and typically moves a centre by 0.1 eV, or by 0.3 for an early metal's d and 0.7 for a metal's p."}, "notes": ["Our DFT code projects the states on free atoms' orbitals, made orthogonal by Löwdin's method, and our own script averages over energy, so counts and shares are approximate.", "A shell's centre is the mean energy of the middle 80% of its filled states, over all its element's atoms, and its marks are the means around their 10% and 90% points. Its count includes its share of the bonds, so a formally empty shell has one too.", "Energies are from the Fermi level, and states are counted down to −12 eV, or −17 for Ba 5p, Sb 5s, Sb 5p, As 4s and As 4p. A shell may have gaps between its marks, so its centre is a mean and needn't be a level. Weight in a distant band can pull a mark far out, and the centre too.", "Densities of states are of both spins, and are converged to about 5%, except beside narrow peaks and in dips. Those at the Fermi level are averaged over about 0.1 eV, so beside a steep edge they take in its tail.", "The rest of the states lies in shells that aren't named, such as most elements' outer s, or in no orbital, as between the atoms. Most metals' empty p shells aren't projected on, so their neighbours' counts and shares take in part of that weight.", "The empty d shell of Ba is projected on for the shares, and not for the counts.", "The d shell of Ba is wide enough to take in part of the neighbours' states, so its weight at the Fermi level can be too high.", "These states are calculated without spin–orbit coupling, which would split Ba 5p and Sb 5p."], "values": {"filled_shells": {"Ba 5p": {"electrons_per_atom": 6.0, "centre_eV": -13.66, "lower_mark_eV": -14.0, "upper_mark_eV": -12.7}, "Cu 3d": {"electrons_per_atom": 9.7, "centre_eV": -3.08, "lower_mark_eV": -4.2, "upper_mark_eV": -1.9}, "Sb 5s": {"electrons_per_atom": 1.7, "centre_eV": -9.82, "lower_mark_eV": -11.0, "upper_mark_eV": -3.2}, "Sb 5p": {"electrons_per_atom": 3.9, "centre_eV": -3.68, "lower_mark_eV": -5.6, "upper_mark_eV": -0.6}, "As 4s": {"electrons_per_atom": 1.7, "centre_eV": -11.02, "lower_mark_eV": -12.1, "upper_mark_eV": -6.4}, "As 4p": {"electrons_per_atom": 4.4, "centre_eV": -2.95, "lower_mark_eV": -5.2, "upper_mark_eV": -0.6}}, "states_at_the_fermi_level_per_eV_per_atom": 0.34, "mean_states_per_eV_per_atom_in_ranges_from_the_fermi_level": {"−1.5 to 0 eV": 0.54, "−0.3 to 0 eV": 0.4, "0 to 0.3 eV": 0.32, "0 to 1.5 eV": 0.25}, "shares_at_the_fermi_level_percent": {"As 4p": 34, "Sb 5p": 26, "Cu 3d": 25, "Ba 5d": 7, "As 4s": 1, "Sb 5s": 1, "the rest": 8}, "states_at_the_fermi_level_per_eV_per_atom_of_its_element": {"Ba 5d": 0.19, "Cu 3d": 0.17, "Sb 5s": 0.014, "Sb 5p": 0.7, "As 4s": 0.017, "As 4p": 0.46}}, "structure": {"cell": {"a": 4.15, "c": 9.286}, "sites": [["Ba", "1a", 0, 0, 0], ["Cu", "4i", 0, 0.5, 0.3233], ["Sb", "1b", 0, 0, 0.5], ["As", "2h", 0.5, 0.5, 0.1938]], "relaxed_in": "r²SCAN", "starting_structure": "a calculated one from the Alexandria database"}, "ground_state": {"method": "r²SCAN", "program": "our DFT code", "energy_above_hull_meV_per_atom": 36, "magnetic_order": "none"}, "notes_on_the_results": {"notes": ["Within 1.5 eV of the Fermi level the density of states, per eV and atom and averaged over about 0.1 eV, is highest (0.76) at the lower end of that range. Within 1.5 eV of the Fermi level it is lowest (0.13) at the upper end of that range."]}, "run_times": {"this_property": ["Our DFT code, r²SCAN single point with density of states, 2 runs (8 atoms, 324 k-points, 1,792-point k-mesh for the density of states): 15 to 18 s each on 16 vCPUs (AMD EPYC).", "Of these, the runs added for the analysis of the shells (methods run: r²SCAN) used 4.0 vCPU-minutes.", "Of these, the runs added for the analysis of the Fermi level (methods run: r²SCAN) used 4.8 vCPU-minutes.", "A calculation may also rest on runs that weren't added for it."]}}